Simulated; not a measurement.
{"formula": "AgCd2InS4", "space_group": "I-42m", "property": "point defect", "of": {"defect": "Li on Cd's site"}, "method": {"name": "HSE06 supercell at one k-point, with the atoms held where r²SCAN+rVV10 left them after a search in PBEsol, and corrected for its size", "program": "VASP 6.6.1, with our DFT code for the band gap and the permittivities, and pydefect 0.10.1 for the correction", "known_error": "Only two deep acceptors' levels were checked, which were 0.06 and 0.13 eV deeper than measured."}, "notes": ["Charges from +1 to −1 were calculated, in a supercell of 48 atoms whose images lie 10.9 Å apart. There, at one mean-value k-point, away from Γ, VASP relaxed eight defect structures with PBEsol, and then, with r²SCAN+rVV10, the best at each charge that the defect held. A relaxation stops, often at its first step in the second functional, once it is predicted to gain under 4 meV more in the first or 8 meV in the second, and that gain is counted. One that runs out of steps may have up to 50 meV left. The size correction (after Kumagai and Oba) uses a static permittivity of 9.1 to 9.3 by axis.", "Only the nearest neighbours are listed, so longer bonds may be left out.", "A shallow level's depth isn't the hybrid's own, since the model takes its mass and permittivity from the study in r²SCAN.", "The remaining notes are on the crystal's structure and ground state.", "r²SCAN+rVV10 puts Cu's and Ag's filled d levels too high, so such a compound's gap is typically 0.6 to 1.1 eV too narrow, and can close."], "caution": "Some of these results are doubtful; see the notes after them.", "values": {"host_band_gap_eV": 1.76, "stable_charges": [0, -1], "transition_levels": [{"charges": "0/-1", "above_valence_band_eV": 0.1, "below_conduction_band_eV": 1.66, "kind": "shallow acceptor"}]}, "structure": {"cell": {"a": 5.864, "c": 11.463}, "sites": [["Ag", "2a", 0, 0, 0], ["Cd", "4d", 0, 0.5, 0.25], ["In", "2b", 0, 0, 0.5], ["S", "8i", 0.2444, 0.2444, 0.377]], "relaxed_in": "r²SCAN+rVV10", "starting_structure": "a calculated one from the Alexandria database"}, "ground_state": {"method": "r²SCAN+rVV10", "program": "our DFT code", "energy_above_hull_meV_per_atom": 5, "magnetic_order": "none"}, "notes_on_the_results": {"notes": ["VASP then ran HSE06 on three of the defect's structures and on the perfect cell, with the atoms held. Those are the states that were stable in r²SCAN or might become so, and the hybrid hasn't tested any other charge. The valence-band top is the perfect cell's highest level, moved by r²SCAN's step from its k-point to the true top, and the gap of 1.8 eV is HSE06's by our DFT code.", "As the Fermi level rises through the gap, the defect's charge goes from 0 to −1. (0/−1) is shallow: no deeper state of its hole was found, and a hydrogen-like model with a calculated band mass of 0.61 free-electron masses binds it by roughly 0.099 eV. No positive state was found to be stable in the gap (though +1 misses by only 0.04 eV).", "Counting from the valence-band top, the study from r²SCAN+rVV10's energies, in the same gap, has (0/−1) shallow, about 0.099 eV from the valence-band top by a hydrogen-like model.", "At a charge of −1, it has 4 S at 2.43 Å, where Cd had 4 S at 2.53 Å.", "In HSE06 some of the charge is in a band at a charge of 0, so that state is left out.", "These further numbers aren't settled. A state at a charge of 0 isn't counted, since some of the charge is in a band. If it is counted, then by HSE06's own states, at +1, 0 and −1, (0/−1) lies 0.11 eV above the valence-band top. The energy of so spread a hole depends on the cell. At its one k-point, the perfect crystal's highest filled level lies 0.19 eV below the valence-band top, and the hole gains up to 0.11 eV by exchange with itself."]}, "run_times": {"this_property": ["Our DFT code, r²SCAN single point, 2 runs (8 atoms): 9 s (75 k-points) and 10 s (200 k-points) on 4 vCPUs (AMD EPYC).", "Our DFT code, r²SCAN single point with band energies, 3 runs (8 atoms): from 7 s (75 k-points, bands at 3 k-points) to 15 s (75 k-points, bands at 49 k-points) on 4 vCPUs (AMD EPYC), summing to 32 s.", "Our DFT code, HSE06 single point (8 atoms, 75 k-points): 25 s on 16 vCPUs (AMD EPYC).", "Our DFT code, r²SCAN DFPT Γ-point phonons, permittivity and Born charges with their ground state (8 atoms, 147 k-points, 8×8×8 k-mesh for the density and further k-points of its own for the field's response): 71 s on 16 vCPUs (AMD EPYC).", "pydefect, finite-size charge corrections, 10 runs: 2 to 3 s each on 4 vCPUs, summing to 28 s.", "Its runs, timed or not, include those on the perfect crystal, and the semilocal search for the defect's structures."]}}